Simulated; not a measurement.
{"formula": "Ru9Zn7Sb8", "space_group": "Fm-3m", "property": "vacancy", "of": {"defect": "Zn vacancy", "site": ["Zn", "4b", 0.5, 0.5, 0.5], "charge": 0}, "method": {"name": "r²SCAN supercell, relaxed in a fixed cell", "program": "dft", "known_error": "In 25 pure metals the vacancy's energy was 0.3 eV from the measured one on average and up to 1.1 eV off; no alloy or metallic compound was checked, and of magnetic compounds only two oxides, whose O vacancies were 0.3 and 0.9 eV too high."}, "notes": ["It is in a supercell of 96 atoms that repeats every 11.9 Å.", "In the compound the chemical potential of Zn is at most its element's, and wherever it is lower, the vacancy costs less by as much.", "An element's sites are numbered in the order in which the structure lists them.", "The values leave out spin–orbit coupling."], "values": {"formation_energy_with_its_atom_put_in_its_element_eV": 1.44, "the_same_with_no_atom_moved_eV": 1.61, "element_as": "hcp Zn (space group P6_3/mmc)", "change_of_net_moment_muB": 0.0}, "structure": {"cell": {"a": 11.904}, "sites": [["Ru", "4a", 0, 0, 0], ["Ru", "32f", 0.3765, 0.3765, 0.3765], ["Zn", "4b", 0.5, 0.5, 0.5], ["Zn", "24d", 0, 0.25, 0.25], ["Sb", "8c", 0.25, 0.25, 0.25], ["Sb", "24e", 0.2263, 0, 0]], "relaxed_in": "r²SCAN", "starting_structure": "a measured one from the Crystallography Open Database"}, "ground_state": {"method": "r²SCAN", "program": "dft", "energy_above_hull_meV_per_atom": 0, "magnetic_order": "none"}, "notes_on_the_results": {"notes": ["Of the sites that DFT relaxed, the cheapest is Zn1.", "Relaxing moves the nearest atoms: 8 Ru by 0.06 Å inwards.", "A learned potential (PET-OMat) gave DFT its first guesses, and found no other low minimum by pushing the atoms around this vacancy. Also relaxed: Zn2, 0.39 eV higher (its largest move is Sb's 0.11 Å). That comparison is only on the relaxation's coarser k-points."]}, "run_times": {"this_property": ["The learned potential PET-OMat, relaxations of a supercell with a vacancy (95 atoms, 2 defect positions): 68 s on 16 vCPUs (AMD EPYC).", "r²SCAN relaxation in a fixed cell, 3 runs (3×3×3 k-mesh): from 40 s to 2.4 min (both of those: 95 atoms, 4 steps) on 16 vCPUs (AMD EPYC), summing to 3.9 min.", "r²SCAN single point, 8 runs: from 16 s (24 atoms, 500 k-points) to 3.9 min (95 atoms, 3×3×3 k-mesh, spin-polarised) on 16 vCPUs (AMD EPYC), summing to 13 min.", "r²SCAN single point (24 atoms, 108 k-points): 20 s on 4 vCPUs (AMD EPYC).", "Together these used 4.8 vCPU-hours.", "Its runs, timed or not, include those on the perfect crystal, but not any shared ones behind its element's energy."]}}